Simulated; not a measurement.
{"material": "amorphous Al₆₉Zr₁₄Si₁₁Ta₆ oxide", "family": "amorphous high-κ oxides", "design": {"base": "Al", "second": "Zr", "second_percent": 14, "third": "Ta", "third_percent": 6, "fourth": "Si", "fourth_percent": 11, "nitrogen": 0}, "nominal_atomic_percent": {"Al": 25.7, "O": 62.76, "Si": 4.1, "Ta": 2.23, "Zr": 5.21}, "method": "One cell of this glass, which learned potentials quenched from the melt and DFT then relaxed. One cell's values scatter about the glass's. Springs kept the hot anions from pairing. So fast a quench leaves more disorder than a real glass has, and the composition may really crystallise or unmix. VASP then calculated the cells in r²SCAN+rVV10 at one k-point, without spin. A cell counts as relaxed if no force is over 0.15 eV/Å. A learned potential proposes how the ions follow a strain or a field, and directions in which it slides are pinned. That can leave one cell's modulus a fifth too high. The moduli are Voigt's averages, an upper bound. Neighbours are counted within 1.32 times the cation's usual distance to its three nearest anions, and their means are over the cations. The mean bond length averages each kind of bond's median. The formation energy is from the elements' crystals and molecules, whose runs had their own cutoff and k-meshes, with no correction. The electrons' responses are plain r²SCAN's. The spectrum is of independent electrons on a finer mesh, with the empty bands raised by HSE06's shift. Tauc's line is fitted where α is 30,000 to 200,000 per cm, and no gap is given where it ends well below the cells' lowest transitions. The index is at 633 nm, from ε∞ in a finite field, with that spectrum's dispersion.", "check_against_measurements": {"summary": "Against measurements on dense films and bulk glasses of oxides and oxynitrides, this method's mean error, and its root-mean-square error in a change, were: density 1% low and 5% (45 cases); Young's modulus 18% low and 21% (29 cases); index 1% high and 3% (34 cases); dielectric constant κ 3% low and 37% (76 cases); Tauc gap 13% low and 23% (31 cases, and 1 with no value). Over amorphous materials of all sorts, they were 1% high and 2% for 50 bond lengths, and 1% high and 13% for 53 coordination numbers. No formation energy or thermal conductivity was compared.", "properties": {"density": {"bar": "met", "least_change_taken_as_resolved": "12%"}, "Young's modulus": {"bar": "missed, with an error in a change of 21% (23% among films), against a bar of 11% and 64% for predicting no change", "least_change_taken_as_resolved": "26%"}, "refractive index": {"bar": "missed, with an error in a change of 4.1% among films, against a bar of 3.5% and 19% for predicting no change", "least_change_taken_as_resolved": "7%"}, "dielectric constant κ": {"bar": "missed, with an error in a change of 37% (45% among films), against a bar of 15% and 90% for predicting no change", "least_change_taken_as_resolved": "57%"}, "Tauc gap": {"bar": "missed, with an error in a change of 23%, against a bar of 9% and 39% for predicting no change", "least_change_taken_as_resolved": "26%"}, "mean bond length": {"bar": "missed, with an error in a change of 2.7% among films, against a bar of 2% and 22% for predicting no change", "least_change_taken_as_resolved": "4%"}, "mean coordination number": {"bar": "missed, with an error in a change of 13% (15% among films), against a bar of 10% and 69% for predicting no change", "least_change_taken_as_resolved": "17%"}}}, "atoms_in_the_cell": {"Al": 26, "O": 62, "Si": 4, "Ta": 2, "Zr": 5}, "density_g_per_cm3": 4.013, "youngs_modulus_gpa": 163.975, "mean_coordination": 5.0, "mean_bond_length_angstrom": 1.881, "formation_energy_ev_per_atom": -3.235, "bulk_modulus_gpa": 121.021, "shear_modulus_gpa": 64.345, "failures": [], "structure_from_the_learned_potential": {"cubic_cell_side_angstrom": 10.278, "positions_angstrom": {"Al": [[2.964, 5.182, 6.412], [5.912, 9.867, 4.901], [7.607, 6.925, 9.272], [0.409, 2.034, 3.104], [3.522, 6.305, 1.481], [0.424, 0.76, 8.611], [6.433, 2.834, 1.404], [2.123, 6.479, 9.296], [9.384, 2.468, 10.262], [6.365, 8.604, 1.652], [8.369, 7.846, 4.595], [8.016, 3.17, 7.347], [3.765, 9.244, 3.212], [1.401, 0.774, 1.005], [5.928, 6.668, 6.644], [1.698, 3.614, 0.611], [10.072, 8.598, 9.777], [9.02, 9.671, 2.207], [2.832, 2.624, 7.363], [3.222, 9.109, 0.627], [9.655, 5.059, 9.512], [7.297, 0.714, 10.209], [5.566, 2.229, 6.581], [3.601, 7.098, 4.633], [9.78, 4.745, 2.59], [3.217, 1.77, 4.446]], "O": [[3.475, 3.231, 10.231], [1.39, 1.506, 4.557], [0.24, 6.262, 2.782], [6.93, 2.755, 5.574], [1.336, 1.663, 7.399], [4.164, 8.857, 9.449], [9.084, 2.283, 4.053], [2.928, 9.426, 7.113], [1.734, 3.839, 6.404], [7.498, 9.87, 1.3], [2.42, 4.908, 1.919], [7.579, 9.021, 5.67], [4.499, 6.089, 5.858], [6.478, 2.877, 3.082], [1.742, 2.293, 1.93], [5.827, 0.469, 6.469], [8.967, 3.542, 8.881], [8.43, 8.472, 8.94], [3.901, 2.201, 6.019], [2.332, 7.507, 0.65], [6.294, 6.026, 8.29], [2.034, 8.161, 4.894], [5.544, 1.641, 0.415], [7.081, 0.526, 3.94], [6.253, 4.374, 0.585], [0.73, 7.506, 8.805], [8.874, 1.656, 6.871], [3.166, 7.401, 2.923], [5.144, 5.956, 2.255], [8.47, 5.934, 0.256], [3.794, 5.89, 9.96], [4.718, 9.1, 1.717], [0.845, 2.096, 9.925], [9.082, 4.286, 6.275], [7.897, 2.155, 0.815], [4.243, 0.453, 4.015], [10.189, 9.681, 7.383], [3.125, 0.635, 0.399], [8.092, 4.993, 2.907], [1.019, 9.901, 9.865], [6.506, 0.049, 8.794], [8.888, 6.033, 8.092], [8.966, 0.815, 9.336], [2.38, 6.518, 7.424], [9.784, 7.04, 5.736], [9.561, 8.879, 3.718], [10.027, 3.837, 1.093], [2.213, 9.666, 2.198], [1.175, 4.982, 9.666], [4.04, 1.463, 8.42], [9.897, 8.47, 1.241], [3.406, 3.312, 3.722], [7.294, 7.637, 2.931], [7.452, 6.379, 5.755], [5.609, 8.278, 7.18], [10.066, 0.796, 1.965], [4.886, 8.429, 4.47], [3.779, 4.148, 7.693], [6.518, 7.367, 0.408], [2.518, 5.567, 4.622], [0.691, 3.862, 3.693], [6.325, 3.13, 7.945]], "Si": [[2.299, 4.406, 3.491], [8.876, 5.904, 6.478], [4.058, 1.74, 10.045], [7.414, 2.106, 4.132]], "Ta": [[4.621, 9.662, 7.889], [6.94, 5.917, 1.769]], "Zr": [[1.297, 8.225, 6.808], [8.067, 9.965, 7.427], [0.227, 2.617, 5.877], [1.024, 7.968, 2.834], [5.08, 4.617, 9.151]]}}, "structure_relaxed_by_dft": {"cubic_cell_side_angstrom": 10.278, "positions_angstrom": {"Al": [[2.963, 5.18, 6.41], [5.916, 9.863, 4.899], [7.606, 6.923, 9.275], [0.408, 2.029, 3.107], [3.517, 6.306, 1.474], [0.431, 0.755, 8.612], [6.43, 2.837, 1.41], [2.124, 6.48, 9.291], [9.384, 2.464, 10.258], [6.361, 8.61, 1.658], [8.367, 7.857, 4.597], [8.016, 3.165, 7.349], [3.763, 9.248, 3.211], [1.399, 0.771, 1.007], [5.93, 6.673, 6.642], [1.698, 3.611, 0.605], [10.068, 8.595, 9.776], [9.014, 9.665, 2.208], [2.829, 2.624, 7.368], [3.22, 9.109, 0.621], [9.658, 5.055, 9.518], [7.294, 0.722, 10.212], [5.556, 2.229, 6.592], [3.603, 7.096, 4.63], [9.786, 4.747, 2.581], [3.218, 1.767, 4.445]], "O": [[3.462, 3.232, 10.219], [1.396, 1.505, 4.555], [0.258, 6.255, 2.78], [6.93, 2.744, 5.588], [1.339, 1.657, 7.402], [4.173, 8.865, 9.451], [9.088, 2.283, 4.061], [2.923, 9.43, 7.109], [1.729, 3.841, 6.402], [7.495, 9.872, 1.298], [2.424, 4.9, 1.905], [7.58, 9.03, 5.671], [4.497, 6.093, 5.863], [6.487, 2.892, 3.088], [1.735, 2.294, 1.928], [5.807, 0.47, 6.461], [8.971, 3.539, 8.878], [8.427, 8.468, 8.945], [3.892, 2.2, 6.02], [2.336, 7.508, 0.639], [6.295, 6.033, 8.292], [2.038, 8.155, 4.895], [5.543, 1.651, 0.416], [7.08, 0.529, 3.937], [6.241, 4.377, 0.591], [0.731, 7.507, 8.806], [8.881, 1.652, 6.879], [3.161, 7.401, 2.919], [5.136, 5.973, 2.251], [8.462, 5.92, 0.259], [3.793, 5.888, 9.951], [4.712, 9.094, 1.718], [0.844, 2.09, 9.926], [9.079, 4.282, 6.269], [7.894, 2.166, 0.813], [4.247, 0.453, 4.014], [10.189, 9.679, 7.399], [3.125, 0.636, 0.402], [8.101, 4.994, 2.905], [1.021, 9.895, 9.872], [6.506, 0.071, 8.789], [8.886, 6.031, 8.096], [8.967, 0.813, 9.341], [2.382, 6.517, 7.424], [9.788, 7.038, 5.737], [9.562, 8.883, 3.724], [10.03, 3.841, 1.082], [2.21, 9.667, 2.193], [1.177, 4.98, 9.661], [4.046, 1.463, 8.415], [9.885, 8.464, 1.239], [3.409, 3.304, 3.714], [7.296, 7.65, 2.941], [7.453, 6.383, 5.756], [5.625, 8.281, 7.183], [10.064, 0.789, 1.971], [4.883, 8.427, 4.472], [3.781, 4.144, 7.687], [6.526, 7.371, 0.416], [2.526, 5.557, 4.616], [0.691, 3.859, 3.684], [6.325, 3.127, 7.956]], "Si": [[2.301, 4.402, 3.481], [8.877, 5.9, 6.478], [4.055, 1.741, 10.045], [7.418, 2.11, 4.138]], "Ta": [[4.618, 9.667, 7.88], [6.94, 5.919, 1.773]], "Zr": [[1.288, 8.22, 6.808], [8.063, 9.969, 7.436], [0.226, 2.608, 5.878], [1.027, 7.971, 2.838], [5.086, 4.618, 9.148]]}}, "run_times": ["melt and quench on the learned potential PET-MAD-S 1.6 (with VASP's single points, to correct its pressure), 6 runs (99 to 102 atoms): 5,661 to 11,420 s each on 4 vCPUs (AMD EPYC, Intel Xeon).", "r²SCAN+rVV10 relaxation in VASP, 6 runs (99 to 102 atoms): 194 to 878 s each on 16 vCPUs (AMD EPYC, Intel Xeon).", "r²SCAN response to a field in VASP, 4 runs (99 to 102 atoms): 740 to 1,770 s each on 16 vCPUs (AMD EPYC, Intel Xeon).", "r²SCAN+rVV10 force constants in VASP, 4 runs (99 to 102 atoms): 330 to 598 s each on 16 vCPUs (AMD EPYC, Intel Xeon).", "r²SCAN+rVV10 elastic constants in VASP, 6 runs (99 to 102 atoms): 740 to 987 s each on 16 vCPUs (AMD EPYC, Intel Xeon).", "HSE06 levels in VASP, 4 runs (99 to 102 atoms): 170 to 250 s each on 16 vCPUs (AMD EPYC, Intel Xeon).", "r²SCAN optical spectrum in VASP, 4 runs (99 to 102 atoms): 388 to 690 s each on 16 vCPUs (AMD EPYC, Intel Xeon)."]}